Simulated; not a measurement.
{"formula": "LaAs", "space_group": "Pm-3m", "property": "orbital make-up of the electronic states", "method": {"name": "r²SCAN+rVV10, with Löwdin's projections of the states", "program": "our DFT code", "known_error": "In our tests on 61 crystals, our DFT code and VASP agreed within 0.05 eV on a centre and 1 point on a share nine times in ten, but another choice of orbitals often changes a share by 10 to 60% of itself, and typically moves a centre by 0.1 eV, or by 0.3 for an early metal's d and 0.7 for a metal's p."}, "notes": ["Our DFT code projects the states on free atoms' orbitals, made orthogonal by Löwdin's method, and our own script averages over energy, so counts and shares are approximate.", "A shell's centre is the mean energy of the middle 80% of its filled states, over all its element's atoms, and its marks are the means around their 10% and 90% points. Its count includes its share of the bonds, so a formally empty shell has one too.", "Energies are from the Fermi level, and states are counted down to −12 eV, or −17 for La 5d, As 4s and As 4p. A shell may have gaps between its marks, so its centre is a mean and needn't be a level. Weight in a distant band can pull a mark far out, and the centre too.", "Densities of states are of both spins, and are converged to about 5%, except beside narrow peaks and in dips. Those at the Fermi level are averaged over about 0.1 eV, so beside a steep edge they take in its tail.", "The rest of the states lies in shells that aren't named, such as most elements' outer s, or in no orbital, as between the atoms. Most metals' empty p shells aren't projected on, so their neighbours' counts and shares take in part of that weight.", "The d shell of La is wide enough to take in part of the neighbours' states, so its weight in the filled states and at the Fermi level can be too high.", "The f shell of La is empty in the free atom, so its count is mixed in from other states, and its weight in the filled states and at the Fermi level depends much on the projection.", "The remaining notes are on the crystal's structure and ground state.", "A real form can lie above another if it is made at high pressure or temperature. DFT can also misrank two forms, as r²SCAN puts rutile above anatase, and hcp Co above bcc."], "values": {"filled_shells": {"La 5d": {"electrons_per_atom": 1.9, "centre_eV": null, "lower_mark_eV": null, "upper_mark_eV": -0.6}, "La 4f": {"electrons_per_atom": 0.2, "centre_eV": -1.32, "lower_mark_eV": -4.0, "upper_mark_eV": -0.3}, "As 4s": {"electrons_per_atom": 1.5, "centre_eV": -9.99, "lower_mark_eV": -10.4, "upper_mark_eV": -8.6}, "As 4p": {"electrons_per_atom": 3.8, "centre_eV": -1.98, "lower_mark_eV": -3.4, "upper_mark_eV": -0.5}}, "states_at_the_fermi_level_per_eV_per_atom": 0.26, "mean_states_per_eV_per_atom_in_ranges_from_the_fermi_level": {"−1.5 to 0 eV": 0.74, "−0.3 to 0 eV": 0.26, "0 to 0.3 eV": 0.29, "0 to 1.5 eV": 0.6}, "shares_at_the_fermi_level_percent": {"As 4p": 45, "La 5d": 40, "La 4f": 13, "As 4s": 1, "the rest": 2}, "states_at_the_fermi_level_per_eV_per_atom_of_its_element": {"La 5d": 0.21, "La 4f": 0.066, "As 4s": 0.003, "As 4p": 0.24}}, "structure": {"cell": {"a": 3.726}, "sites": [["La", "1a", 0, 0, 0], ["As", "1b", 0.5, 0.5, 0.5]], "relaxed_in": "r²SCAN+rVV10", "starting_structure": "a calculated one from the Materials Project"}, "ground_state": {"method": "r²SCAN+rVV10", "program": "our DFT code", "energy_above_hull_meV_per_atom": 382, "magnetic_order": "none"}, "notes_on_the_results": {"notes": ["Part of La 5d lies far down, among the s bands, which pull its lower mark down to −9.0 eV, and can pull its centre too, which comes out at −2.77 eV, so neither is given as a value.", "Within 1.5 eV of the Fermi level the density of states, per eV and atom and averaged over about 0.1 eV, is highest (1.41) at −0.60 eV. It stays above half of that from −0.93 to −0.38 eV. Within 1.5 eV of the Fermi level it is lowest (0.24) at −0.10 eV.", "The remaining notes are on the crystal's structure and ground state.", "The crystal's relaxation began in space group P4/mmm with 2 atoms in the primitive cell, and ended within 0.03 Å of the higher symmetry of space group Pm-3m.", "The crystal lies 382 meV per atom above another structure of this formula, a measured one (COD 1527913) in space group Fm-3m."]}, "run_times": {"this_property": ["Our DFT code, r²SCAN+rVV10 single point with density of states (2 atoms, 10×10×10 k-mesh, 18×18×18 k-mesh for the density of states): 14 s on 4 vCPUs (AMD EPYC)."]}}